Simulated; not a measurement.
{"formula": "Ba8PtS3I4", "space_group": "R-3m", "property": "magnetic ground state among collinear orders", "method": {"name": "r²SCAN+rVV10", "program": "dft", "known_error": "On metals with no moment on V to Ni or in an f shell in our tests, it told rightly whether a magnet has a net moment or is an antiferromagnet in 4 of 7, gave moments to 7 of 18 that have no magnetic order, and made weak magnets' moments several times too large. Its competing phases and elements may have used any of our builds. Put on one zero, their energies agreed within 0.13 meV per atom in nine of ten, but about one magnetic run in fifty ended in another state."}, "notes": ["The moments are spins alone, and a site's is that within a sphere whose radius is about 0.4 of its atom's shortest bond.", "A label such as Ba1 counts that element's sites, in the structure's order.", "The values leave out spin–orbit coupling."], "caution": "Some of these results are doubtful; see the notes after them.", "values": {"magnetic_order": "antiferromagnetic", "kind_of_order_is_decided_in_this_method": true, "net_moment_μB_per_formula_unit": 0.0, "site_moments_μB": {"Ba1": [0.03, -0.03], "Ba2": [0.08, -0.08], "S": [0.02, -0.02]}, "list_of_orders": [{"order": "the ground state's order (spins opposed in none of the Ba2–Ba2 pairs at 4.70 Å, all at 5.52 Å, none at 6.33 Å, all at 7.15 Å and all at 7.25 Å)", "energy_meV_per_magnetic_atom": -4.8}, {"order": "spins opposed in 2/3 of the Ba2–Ba2 pairs at 4.70 Å, 1/3 at 5.52 Å, 2/3 at 6.33 Å, 1/3 at 7.15 Å and all at 7.25 Å", "energy_meV_per_magnetic_atom": -2.8}, {"order": "spins opposed in 2/3 of the Ba2–Ba2 pairs at 4.70 Å, 2/3 at 5.52 Å, 2/3 at 6.33 Å, 2/3 at 7.15 Å and none at 7.25 Å", "energy_meV_per_magnetic_atom": -2.2}, {"order": "parallel spins", "energy_meV_per_magnetic_atom": 0}]}, "structure": {"cell": {"a": 9.256, "c": 24.388}, "sites": [["Ba", "6c", 0, 0, 0.2647], ["Ba", "18h", 0.164, 0.836, 0.0682], ["Pt", "3a", 0, 0, 0], ["S", "9e", 0.5, 0, 0], ["I", "3b", 0, 0, 0.5], ["I", "9d", 0.5, 0, 0.5]], "relaxed_in": "r²SCAN+rVV10", "starting_structure": "a calculated one from the Alexandria database"}, "ground_state": {"method": "r²SCAN+rVV10", "program": "dft", "energy_above_hull_meV_per_atom": 17}, "notes_on_the_results": {"notes": ["By their coarse meshes of k-points, the list's energies can be several meV off.", "Spins are parallel out to 4.70 Å, and opposed in all of the Ba2–Ba2 pairs at 5.52 Å and in none at 6.22 Å. Each spin is spread over several atoms or lies between them. The spin density's absolute value adds up to 2.71 μB per formula unit, and the moments within atomic spheres, without their signs, to 0.59. The state that counts as parallel spins has a net moment of 2.44 μB per formula unit. DFT often gives a metal weak moments that the real one lacks, so this one's may not be real.", "This is the lowest state found from 14 collinear starts. The list's distances and energies, per magnetic atom, are from rougher runs with fewer k-points, on the structure relaxed from parallel spins. With the full k-points, and relaxed only where that promised a gain, this state lies 4.4 meV per magnetic atom below parallel spins. Relaxing this order promised next to no gain, so its structure is the one to which the parallel start relaxed. Most of the moment lies outside the spheres of the atoms that count as magnetic, so these energies aren't couplings between those atoms' spins. The list leaves out the starts that lost their opposed spins, or that were compared only on other k-points. The atoms that count as magnetic here are 3/4 of the Ba."]}}